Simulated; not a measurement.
{"formula": "Y2CoIr4Si3", "space_group": "P-4m2", "property": "Bader charges", "method": {"name": "r²SCAN, with Bader's analysis of the density", "program": "our DFT code", "known_error": "In our tests on over 100 crystals, our DFT code's and VASP's mean charges of an element differed by 0.01 e in the median, and by about 0.3 e at most, in perchlorates, where our DFT code's match a calculation with all the electrons."}, "notes": ["Sites are numbered by element in the order of the structure's list, and are given only where an element's atoms differ by 0.05 e or more.", "A Bader charge is not an oxidation state: in a salt it's usually smaller, and in an alloy it also counts how the atoms share the space.", "Our own script averages the atoms' charges, and gives any maximum of the density on a bond between two like atoms of a non-metal or metalloid to those atoms.", "Electrons between the atoms, as in an electride, count as an atom's unless the density has a maximum there.", "The values leave out spin–orbit coupling.", "The remaining notes are on the crystal's structure and ground state.", "r²SCAN puts the magnetic metals Cr, Fe and Co too low in energy beside many of their compounds, so one that has been made can seem unstable, most of all where that element is among its competing phases.", "r²SCAN can give a metal moments that are too large, or that the real one lacks, and can choose the wrong order."], "caution": "The crystal's structure or ground state is in some doubt; see the notes after the results.", "structure": {"cell": {"a": 4.088, "c": 9.892}, "sites": [["Y", "2g", 0, 0.5, 0.2478], ["Co", "1a", 0, 0, 0], ["Ir", "1c", 0.5, 0.5, 0.5], ["Ir", "1d", 0, 0, 0.5], ["Ir", "2g", 0, 0.5, 0.8681], ["Si", "1b", 0.5, 0.5, 0], ["Si", "2g", 0, 0.5, 0.6299]], "relaxed_in": "r²SCAN", "starting_structure": "a calculated one from the Alexandria database"}, "values": {"mean_charges_e": {"Y": 1.83, "Co": 0.29, "Ir": -1.82, "Si": 1.11}, "charges_of_unlike_sites_e": {"Ir1": -1.56, "Ir2": -1.56, "Ir3": -2.09, "Si1": 0.92, "Si2": 1.21}, "mean_basin_volumes_Å3": {"Y": 14.2, "Co": 11.8, "Ir": 23.4, "Si": 10.5}}, "ground_state": {"method": "r²SCAN", "program": "our DFT code", "energy_above_hull_meV_per_atom": 26, "magnetic_order": "ferromagnetic", "kind_of_order_is_decided_in_this_method": false}, "notes_on_the_results": {"notes": ["The remaining notes are on the crystal's structure and ground state.", "The magnetic order is undecided, since the lowest states are too close to rank with confidence."]}, "run_times": {"this_property": ["Our DFT code, r²SCAN single point with Bader charges (10 atoms, 576 k-points, spin-polarised): 43 s on 16 vCPUs (AMD EPYC)."]}}